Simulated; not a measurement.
{"formula": "ErRu2P2", "space_group": "I4/mmm", "property": "Mössbauer parameters", "of": {"nucleus": "99Ru"}, "method": {"name": "r²SCAN", "program": "our DFT code", "known_error": "In our tests its isomer shifts missed 11 measured ones by 0.06 mm/s on average, of a range of 1.9."}, "notes": ["The parameters are for atoms at rest. Velocities are for the γ ray of 89.4 keV. The coupling is eQVzz, for the excited level's tabulated quadrupole moment Q of +231 mb (Stone, IAEA, INDC(NDS)-0833, 2021).", "The isomer shift is against Ru metal, from the density at the nucleus by a straight line that is fitted to the measured shifts of 11 sites. Four of those are complex ions, which we calculated in salts of our own choice. We haven't compared this nucleus's calculated couplings with measured ones. Any hyperfine field from the 4f moments of Er is left out.", "The remaining notes are on the crystal's structure and ground state.", "Er is calculated as trivalent, with its 4f electrons held in the core, so their moment and levels are left out. Its PAW file is pslibrary's, regenerated with an added f projector that was set by agreement with VASP."], "structure": {"cell": {"a": 4.023, "c": 9.444}, "sites": [["Er", "2a", 0, 0, 0], ["Ru", "4d", 0, 0.5, 0.25], ["P", "4e", 0, 0, 0.3757]], "relaxed_in": "r²SCAN", "starting_structure": "a calculated one from the Materials Project"}, "values": {"sites": {"Ru": {"isomer_shift_mm_per_s": -0.43, "quadrupole_coupling_mm_per_s": 0.01, "Vzz_1e21_V_per_m2": 0.09, "asymmetry": 0, "Vzz_axis": "along c"}}}, "ground_state": {"method": "r²SCAN", "program": "our DFT code", "energy_above_hull_meV_per_atom": 0, "magnetic_order_without_4f_moments": "none"}, "notes_on_the_results": {"notes": ["By Löwdin's projections, Ru's d orbitals hold 7.55 electrons, and dxy + dx²−y² − (dxz + dyz)/2 − dz² is −0.17, with z along the axis of Vzz. These counts move charge from anions to cations, so they compare only between sites with like neighbours, and to about 0.03 electron. A positive imbalance makes Vzz more positive, but uneven p orbitals, which aren't counted, often outweigh it."]}, "run_times": {"this_property": ["Our DFT code, r²SCAN single point with electric field gradients, 2 runs (5 atoms): 10 s (3,087 k-points) and 13 s (4,800 k-points) on 4 vCPUs (AMD EPYC).", "Our DFT code, r²SCAN single point (5 atoms, 1,152 k-points): 8 s on 4 vCPUs (AMD EPYC).", "Together these used 2.1 vCPU-minutes."]}}